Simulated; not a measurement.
{"formula": "Sr2FeNbO6", "space_group": "P2_1/c", "property": "electronic permittivity and Born charges", "method": {"name": "HSE06 perturbation theory, with the ions held, on the structure from r²SCAN+U (U = 2.5 eV on Fe), in its magnetic order", "program": "dft", "known_error": "In our tests of HSE06 on 15 magnetic insulators, beside four in which it gave no value or didn't finish, the electronic permittivity was typically 6% from the measured one, and no crystal's mean error was much over 10%, except in two compounds of Eu, whose values were 20 and 51% too high."}, "notes": ["The indices and the reflectance, at normal incidence, hold well below the gap and above the vibrations, and the polarisability is by Clausius and Mossotti's relation. A single permittivity is a mean over directions, and the single index and the reflectance follow from the mean electronic permittivity. The principal indices are listed lowest first, and the birefringence is their spread.", "Tensors have x along a and y in the plane of a and b, and a Born tensor is that of the atom at its site's listed position, with a row for each direction of the field. An element's sites are numbered in the structure's order.", "The structure's stability wasn't tested in HSE06.", "The remaining notes are on the crystal's structure and ground state.", "In our tests on oxides, the gap in r²SCAN with a U missed measured ones by 0.5 eV on average, and was about as often too wide as too narrow.", "r²SCAN+U can choose the wrong magnetic order, or give one to a crystal that really has none."], "structure": {"cell": {"a": 5.633, "b": 5.612, "c": 9.724, "beta": 125.4}, "sites": [["Sr", "4e", 0.2472, 0.0096, 0.7497], ["Fe", "2a", 0, 0, 0], ["Nb", "2d", 0.5, 0, 0.5], ["O", "4e", 0.2128, 0.2334, 0.4747], ["O", "4e", 0.2415, 0.7374, 0.4746], ["O", "4e", 0.3012, 0.0036, 0.2523]], "relaxed_in": "r²SCAN+U (U = 2.5 eV on Fe)", "starting_structure": "a calculated one from the Alexandria database"}, "values": {"electronic_permittivity": 4.76, "refractive_index": 2.18, "principal_refractive_indices": [2.178, 2.182, 2.188], "birefringence": 0.009, "reflectance_below_the_gap": 0.138, "electronic_polarisability_Å3_per_formula_unit": 16.6, "electronic_permittivity_tensor": [[4.78, 0, 0.01], [0, 4.75, 0], [0.01, 0, 4.76]], "born_charges_e": [{"site": "Sr", "mean": 2.52, "tensor": [[2.56, 0.06, 0.04], [0.07, 2.51, 0.01], [-0.03, 0.02, 2.49]]}, {"site": "Fe", "mean": 4.83, "tensor": [[4.85, 0.14, -0.34], [-0.12, 4.8, 0.01], [0.32, 0.02, 4.84]]}, {"site": "Nb", "mean": 7.39, "tensor": [[7.41, 0.14, 0.35], [-0.11, 7.34, -0.03], [-0.26, -0.02, 7.42]]}, {"site": "O1", "mean": -2.87, "tensor": [[-3.44, 1.46, -0.1], [1.5, -3.29, 0.1], [-0.1, 0.06, -1.89]]}, {"site": "O2", "mean": -2.88, "tensor": [[-3.3, -1.47, -0.1], [-1.49, -3.45, -0.13], [-0.09, -0.1, -1.89]]}, {"site": "O3", "mean": -2.88, "tensor": [[-1.95, -0.01, 0.16], [0.03, -1.84, 0.02], [0.19, 0.02, -4.85]]}]}, "ground_state": {"method": "r²SCAN+U", "program": "dft", "energy_above_hull_meV_per_atom": 0, "magnetic_order": "antiferromagnetic"}, "run_times": {"this_property": ["HSE06 single point (40 atoms, 12 k-points, spin-polarised): 55 s on 16 vCPUs (AMD EPYC).", "HSE06 DFPT permittivity and Born charges with their ground state (40 atoms, 12 k-points, further k-points of its own for the field's response, spin-polarised): 24 min on 32 vCPUs (Intel Xeon).", "Together these used 13 vCPU-hours."]}}